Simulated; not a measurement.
{"formula": "KSc(SO4)2", "space_group": "P-3m1", "property": "phonon spectrum", "method": {"name": "harmonic phonons by finite displacements in r²SCAN", "program": "Our DFT code for the forces and phonopy 4.13 for the interpolation, with our own scripts for the force constants and sums", "known_error": "In our tests of r²SCAN, 11 of 136 crystals with a measured structure had an imaginary mode, and in 7 crystals whose lowest mode was at 20i to 73i cm⁻¹, VASP's lay within 9 cm⁻¹ of it."}, "notes": ["The force constants are from frozen waves at 8 distinct wavevectors, on a superlattice that is at least 15 Å across.", "The LO–TO splitting is from Born charges and ε∞ found by perturbation theory in our DFT code with r²SCAN.", "The optical frequencies at Γ are without the shift of the longitudinal modes.", "The zone's boundary is listed only where a wave doubles the cell.", "The dispersion's lines are in the reciprocal axes of the conventional cell, and run from Γ up to the wave that doubles the primitive cell. A point with * is interpolated, which is least sure for the lowest branches, and can make a real mode imaginary. At ζ = 0 the longitudinal modes have their shift for that direction.", "A negative frequency is an imaginary one.", "The remaining notes are on the crystal's structure and ground state.", "The gap in r²SCAN is typically 20 to 30% too narrow, by our tests."], "caution": "Some of these results are doubtful; see the notes after them.", "structure": {"cell": {"a": 5.244, "c": 7.539}, "sites": [["K", "1a", 0, 0, 0], ["Sc", "1b", 0, 0, 0.5], ["S", "2d", "1/3", "2/3", 0.2626], ["O", "2d", "1/3", "2/3", 0.0712], ["O", "6i", 0.1805, 0.8195, 0.3323]], "relaxed_in": "r²SCAN", "starting_structure": "a calculated one from the Materials Cloud three-dimensional crystals database, as copied in the data set Massive Atomic Diversity"}, "values": {"has_imaginary_modes": true, "most_imaginary_frequency_cm-1": -79, "most_imaginary_at": "Γ", "highest_frequency_cm-1": 1308, "optical_frequencies_at_gamma_cm-1": [-79, -28, -28, 76, 76, 88, 124, 124, 132, 178, 178, 214, 269, 269, 376, 416, 416, 437, 437, 574, 596, 628, 628, 640, 640, 1043, 1043, 1049, 1049, 1062, 1079, 1228, 1304], "highest_longitudinal_frequency_at_gamma_cm-1": 1308, "frequencies_at_zone_boundary_cm-1": {"A": [-79, -55, -55, 47, 47, 49, 71, 71, 88, 141, 145, 145, 158, 158, 219, 272, 272, 417, 417, 427, 436, 436, 591, 596, 628, 628, 640, 640, 1043, 1043, 1049, 1049, 1077, 1079, 1305, 1307], "M": [-62, 36, 53, 79, 79, 110, 115, 128, 141, 159, 162, 163, 173, 187, 221, 269, 279, 357, 407, 428, 430, 434, 577, 586, 626, 642, 643, 650, 1044, 1055, 1058, 1060, 1081, 1225, 1251, 1255], "L": [-56, 47, 62, 76, 92, 100, 120, 123, 147, 149, 165, 167, 174, 188, 217, 266, 280, 347, 409, 426, 431, 435, 578, 585, 626, 639, 642, 653, 1044, 1054, 1058, 1059, 1084, 1211, 1242, 1269]}, "dispersion_cm-1": {"(ζ, 0, 0)": {"ζ = 0": [-79, -28, -28, 0, 0, 0, 76, 83, 88, 124, 124, 132, 178, 178, 214, 269, 376, 382, 416, 423, 437, 437, 574, 596, 628, 628, 640, 641, 1043, 1043, 1049, 1062, 1079, 1212, 1228, 1304], "ζ = 1/4*": [-63, 42, 51, 66, 73, 80, 85, 112, 123, 129, 143, 148, 175, 183, 205, 271, 325, 372, 411, 425, 433, 436, 574, 592, 626, 638, 643, 643, 1042, 1055, 1058, 1062, 1073, 1220, 1231, 1287], "ζ = 1/2": [-62, 36, 53, 79, 79, 110, 115, 128, 141, 159, 162, 163, 173, 187, 221, 269, 279, 357, 407, 428, 430, 434, 577, 586, 626, 642, 643, 650, 1044, 1055, 1058, 1060, 1081, 1225, 1251, 1255]}, "(ζ, ζ, 0)": {"ζ = 0": [-79, -28, -28, 0, 0, 0, 76, 83, 88, 124, 124, 132, 178, 178, 214, 269, 376, 382, 416, 423, 437, 437, 574, 596, 628, 628, 640, 641, 1043, 1043, 1049, 1062, 1079, 1212, 1228, 1304], "ζ = 1/3": [-35, 71, 71, 83, 83, 119, 132, 132, 134, 163, 166, 166, 179, 179, 213, 277, 308, 308, 410, 424, 424, 436, 579, 579, 639, 644, 644, 645, 1048, 1048, 1064, 1064, 1078, 1240, 1245, 1245], "ζ = 1/2": [-62, 36, 53, 79, 79, 110, 115, 128, 141, 159, 162, 163, 173, 187, 221, 269, 279, 357, 407, 428, 430, 434, 577, 586, 626, 642, 643, 650, 1044, 1055, 1058, 1060, 1081, 1225, 1251, 1255]}, "(0, 0, ζ)": {"ζ = 0": [-79, -28, -28, 0, 0, 0, 76, 76, 88, 124, 124, 157, 178, 178, 214, 269, 269, 416, 416, 426, 437, 437, 590, 596, 628, 628, 640, 640, 1043, 1043, 1049, 1049, 1077, 1079, 1304, 1308], "ζ = 1/4*": [-79, -45, -45, 32, 32, 33, 76, 76, 88, 132, 132, 149, 171, 171, 217, 270, 270, 416, 416, 427, 437, 437, 591, 596, 628, 628, 640, 640, 1043, 1043, 1049, 1049, 1077, 1079, 1304, 1308], "ζ = 1/2": [-79, -55, -55, 47, 47, 49, 71, 71, 88, 141, 145, 145, 158, 158, 219, 272, 272, 417, 417, 427, 436, 436, 591, 596, 628, 628, 640, 640, 1043, 1043, 1049, 1049, 1077, 1079, 1305, 1307]}}, "density_of_states": {"bin_width_cm-1": 100, "percent_of_modes": [14, 22, 7, 4, 11, 6, 11, 0, 0, 0, 14, 1, 7, 0], "percent_imaginary": 2.9}, "mean_frequency_cm-1": null, "zero_point_energy_meV_per_atom": null, "vibrational_entropy_J_per_K_mol_atoms": null, "isochoric_heat_capacity_J_per_K_mol_atoms": null}, "ground_state": {"method": "r²SCAN", "program": "our DFT code", "energy_above_hull_meV_per_atom": 13, "magnetic_order": "none"}, "notes_on_the_results": {"notes": ["There are imaginary modes at 7 of the 8 wavevectors that were calculated. The lowest calculated mode is 79i cm⁻¹ at Γ. It has 100% of its kinetic energy on O, and moves the atoms mostly perpendicular to c. O moves furthest. So the crystal would distort at 0 K, unless zero-point motion prevents it. Heat can make such a structure stable, which harmonic phonons can't show.", "The sums over the modes don't count as values, since they need every mode to be real. With every imaginary mode, which is 2.9% of all, taken as a real one of the same size, the sums over the zone give a mean frequency of 476 cm⁻¹, a zero-point energy of 88.5 meV per atom, and at 298 K an entropy of 21.6 and a heat capacity of 16.6 J/(K·mol of atoms). The lowest gap in the spectrum runs from 221 to 266 cm⁻¹.", "The remaining notes are on the crystal's structure and ground state.", "The crystal lies 13 meV per atom above another structure of this formula, one from the Materials Project in space group C2/m."]}, "run_times": {"this_property": ["Our DFT code, r²SCAN single point, 13 runs (12 atoms, 72 k-points): 11 to 19 s each on 4 vCPUs (AMD EPYC), summing to 3.6 min.", "Our DFT code, r²SCAN single point, 59 runs: from 5 s (24 atoms, 36 k-points) to 36 s (72 atoms, 12 k-points) on 16 vCPUs, summing to 16 min.", "Our DFT code, r²SCAN DFPT permittivity and Born charges with their ground state (12 atoms, 75 k-points, further k-points of its own for the field's response): 11 s on 16 vCPUs (AMD EPYC).", "phonopy, phonon spectrum and thermal properties from given force constants (12 atoms): 7 s on 4 vCPUs (Intel Xeon).", "phonopy, phonon density of states from given force constants (12 atoms): 4 s on 4 vCPUs (Intel Xeon).", "phonopy, phonon dispersion from given force constants (12 atoms): 1 s on 4 vCPUs (Intel Xeon).", "Together these used 4.5 vCPU-hours."]}}